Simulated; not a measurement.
{"formula": "Ca4CuAg3", "space_group": "Pmm2", "property": "electric field gradients and quadrupole couplings", "method": {"name": "r²SCAN", "program": "dft", "known_error": "In our tests on 74 crystals, 83 quadrupole couplings of various elements lay typically 10% from the measured ones, and within 25% four times in five, though small ones can be far off."}, "notes": ["The gradients are for atoms at rest. Vzz is the tensor's principal value of largest size. A coupling is the size of eQVzz/h, for the isotope's tabulated quadrupole moment Q (Stone, IAEA, INDC(NDS)-0833, 2021). A site's number counts its element's sites in the structure's order."], "caution": "Some of these results are doubtful; see the notes after them.", "values": {"sites": {"Ca1": {"Vzz_1e21_V_per_m2": 0.66, "asymmetry": 0.44, "isotope": "43Ca", "quadrupole_coupling_size_MHz": 0.648, "highest_NQR_line_MHz": 0.136}, "Ca2": {"Vzz_1e21_V_per_m2": 0.6, "asymmetry": 0.67, "isotope": "43Ca", "quadrupole_coupling_size_MHz": 0.587, "highest_NQR_line_MHz": 0.12}, "Ca3": {"Vzz_1e21_V_per_m2": -0.65, "asymmetry": 0.51, "isotope": "43Ca", "quadrupole_coupling_size_MHz": 0.637, "highest_NQR_line_MHz": 0.133}, "Ca4": {"Vzz_1e21_V_per_m2": -0.49, "asymmetry": 0.31, "isotope": "43Ca", "quadrupole_coupling_size_MHz": 0.482, "highest_NQR_line_MHz": 0.102}, "Cu": {"Vzz_1e21_V_per_m2": -2.89, "asymmetry": 0.65, "Vzz_axis": "along b", "isotope": "63Cu", "quadrupole_coupling_size_MHz": 15.4, "highest_NQR_line_MHz": 8.22}, "Ag1": {"Vzz_1e21_V_per_m2": -6.04, "asymmetry": 0.91}, "Ag2": {"Vzz_1e21_V_per_m2": 4.89, "asymmetry": 0.58}, "Ag3": {"Vzz_1e21_V_per_m2": 4.59, "asymmetry": 0.72}}}, "structure": {"cell": {"a": 4.133, "b": 4.532, "c": 11.128}, "sites": [["Ca", "1a", 0, 0, 0], ["Ca", "1b", 0, 0.5, 0.2912], ["Ca", "1c", 0.5, 0, 0.5114], ["Ca", "1d", 0.5, 0.5, 0.7873], ["Cu", "1a", 0, 0, 0.7124], ["Ag", "1b", 0, 0.5, 0.5837], ["Ag", "1c", 0.5, 0, 0.2219], ["Ag", "1d", 0.5, 0.5, 0.0722]], "relaxed_in": "r²SCAN", "starting_structure": "a calculated one from the Alexandria database"}, "ground_state": {"method": "r²SCAN", "program": "dft", "energy_above_hull_meV_per_atom": 13, "magnetic_order": "none"}, "notes_on_the_results": {"notes": ["By Löwdin's projections, Cu's d orbitals hold 9.81 electrons, and dxy + dx²−y² − (dxz + dyz)/2 − dz² is 0.00, with z along the axis of Vzz. These counts move charge from anions to cations, so they compare only between sites with like neighbours, and to about 0.03 electron. A positive imbalance makes Vzz more positive, but uneven p orbitals, which aren't counted, often outweigh it.", "At Ca1, Ca2, Ca3, Ca4, Ag1, Ag2 and Ag3, a coarser mesh of k-points may change the gradient by up to a quarter, or by 0.04 × 10²¹ V/m² where it is small.", "Where the asymmetry is near 1, Vzz's sign and axis say little."]}, "run_times": {"this_property": ["r²SCAN single point with electric field gradients, 2 runs (8 atoms): 22 s (880 k-points) and 37 s (1,820 k-points) on 16 vCPUs (AMD EPYC).", "r²SCAN single point (8 atoms, 432 k-points): 49 s on 4 vCPUs (AMD EPYC).", "Together these used 19 vCPU-minutes."]}}